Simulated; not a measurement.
{"formula": "La3Pd3Au2", "space_group": "P-62m", "property": "optical response and colour of a metal", "method": {"name": "r²SCAN", "program": "dft", "known_error": "In our tests on 21 metals, its reflectance near 633 nm missed the measured one by 4 percentage points in the median, but by 19 to 28 in copper, TiN and AuAl₂, and in an earlier test by 38 in VN."}, "notes": ["The spectrum is that of independent particles, without local fields or spin–orbit coupling. The free electrons' damping isn't calculated, but taken as 0.1 eV. The transitions between bands are smeared by 0.1 eV, and their lifetimes, which would smooth peaks and dips, are left out.", "A reflectance is a flat surface's at normal incidence, and the colour is that of its mirror reflection in daylight. They and ε are means over polarisations. The film is free-standing and has that mean ε, and the sunlight is AM1.5G. The sphere is far smaller than the wavelength, and a value for a range is a mean over photon energy. The dip is the lowest clear local minimum from 390 to 750 nm, and its place is only rough.", "r²SCAN puts the filled d bands of Au too high, so any transitions from them begin too low, in a true metal by some tenths of an eV. r²SCAN misplaces the f levels of La, so the transitions from or to them are unreliable.", "The lowest plasmon is taken as the first energy at which ε₁ rises through zero with an ε₂ under 2, or under 5 if that zero is sharp. The strongest peak of energy loss can lie far higher. Over 8 eV ε₁ often grazes zero, so the plasmon can be many eV wide, and another zero could have counted. Its energy hasn't been tested against measurement."], "structure": {"cell": {"a": 7.294, "c": 4.095}, "sites": [["La", "3f", 0.3373, 0, 0], ["Pd", "3g", 0.7729, 0, 0.5], ["Au", "2d", "1/3", "2/3", 0.5]], "relaxed_in": "r²SCAN", "starting_structure": "a calculated one, made by putting other elements into a structure from the Materials Project or the Crystallography Open Database and relaxing it with the learned potential PET-OMat"}, "values": {"unscreened_plasma_energy_of_free_electrons_eV": 3.05, "least_unscreened_plasma_energy_over_polarisations_eV": 2.71, "polarisation_of_plasmon_and_onset": "along c", "lowest_plasmon_eV": 10.08, "interband_onset_eV": null, "reflectance_percent": {"450 nm": 40, "550 nm": 38, "633 nm": 41, "650 nm": 41}, "permittivity_at_633_nm": {"ε1": 1.5, "ε2": 10}, "dip_in_reflectance": {"wavelength_nm": 560, "reflectance_percent": 38}, "interband_ε2": {"0.5 eV": 50, "0.75 eV": 60, "1 eV": 41, "1.25 eV": 22, "1.5 eV": 14, "2 eV": 10, "3 eV": 12, "5 eV": 8.1}, "colour_CIELAB": {"L*": 69, "a*": 1, "b*": -2, "C*": 2}, "sunlight_absorbed_by_an_opaque_piece_percent": 47, "daylight_through_a_10_nm_film_percent": 39, "width_of_hyperbolic_range_eV": 0.0, "absorption_of_a_small_sphere_in_water_um2_per_um3": {"400 to 700 nm": 17, "700 to 1350 nm": 8.1}, "mean_interband_ε2_from_800_to_2500_nm": 38}, "ground_state": {"method": "r²SCAN", "program": "dft", "energy_above_hull_meV_per_atom": 0, "magnetic_order": "none"}, "notes_on_the_results": {"notes": ["The free electrons' plasma energy is 3.05 eV (2.7 across c and 3.6 along c). The plasmon is given for light polarised along c, where the crystal conducts best. That polarisation's ε₁ first rises through zero at 1.58 eV, but with an ε₂ of 9.9 that is too damped to count as a plasmon. The lowest zero that is sharp, or has little loss, is the plasmon at 10.08 eV.", "Up to 8 eV, the mean ε₂ of the transitions between bands has local peaks of 61 at 0.8 eV and 13 at 3.1 eV. For light polarised along c, the ε₂ of the transitions between bands is already over 1 at 0.3 eV, the lowest energy that is looked at, so no onset is given. A clear window, in which it stays under 1 just above the plasmon, is looked for only where the plasmon lies under 5 eV.", "At 633 nm, by axis, ε is −0.63 + 11i across c and 5.9 + 8.2i along c. Depending on the polarisation, it reflects 45% across c and 32% along c, a contrast of 12 points by the unrounded values.", "The absorption of a small sphere of it in water has no strong, clear peak between 0.5 and 5 eV, but rises to 60 μm² per μm³ by 5 eV. The sphere's plasmon needs ε₁ near −3.5 and a small ε₂.", "From 3.85 eV to 4.61 eV, ε₁ is negative for one polarisation and positive for another, and that is the widest of several such stretches. But to count as hyperbolic it has to be larger in size than ε₂ in both, and no such range is 0.05 eV wide. Within that stretch it comes nearest at 4.33 eV, where ε is −1.3 + 9.0i across c and 1.7 + 12i along c."]}, "run_times": {"this_property": ["r²SCAN single point with independent-particle optics (8 atoms, 396 k-points, 105 empty bands, k·p interpolation between the k-points): 70 min on 4 vCPUs (AMD EPYC)."]}}